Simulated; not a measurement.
{"formula": "LiCrSnCl6", "space_group": "P-31c", "property": "relaxed structure and formation energy", "method": {"name": "r²SCAN+U (U = 1 eV on Cr)", "program": "dft", "known_error": "On oxides and halides with a U in our tests, it missed measured formation enthalpies by 0.03 eV per atom and volumes by 1% on average. Its competing phases and elements may have used any of our builds. Put on one zero, their energies agreed within 0.13 meV per atom in nine of ten, but about one magnetic run in fifty ended in another state."}, "notes": ["A learned potential took the relaxation's first steps, and DFT finished it. No distortion of lower symmetry was looked for, except any that an order of spins or orbitals brings, so the crystal may be unstable against one.", "The values with spin–orbit coupling rest on a further run, with no atom moved and the spins started along c. All the others leave it out.", "The hull is built from a list of measured and predicted phases of these elements, in the same method. Most of those were relaxed by a learned potential and then loosely by DFT, which in a few left the potential's cell as it was.", "The energies of the metals with a U, and of O₂, F₂ and Cl₂, each have a shift that is fitted to measured formation enthalpies.", "Through its 6 Cl, Li shares edges with 3 Cr, and corners with 6 Sn. Through its 6 Cl, Cr shares edges with 3 Li, and corners with 6 Sn. Through its 6 Cl, Sn shares corners with 6 Li and 6 Cr.", "The formation energy is relative to bcc Li, Cr's fitted energy, grey Sn and Cl₂'s fitted energy.", "Our list of phases has no other structure of this formula, so none was compared.", "Its gap is called direct or indirect in the zone of the magnetic cell, which is twice as large as the crystal's primitive cell and folds its bands.", "In our tests on five chlorides and bromides, the gap in r²SCAN with a U was up to 1.5 eV too narrow.", "r²SCAN+U can choose the wrong magnetic order, or give one to a crystal that really has none."], "structure": {"cell": {"a": 6.373, "c": 12.058}, "sites": [["Li", "2c", "1/3", "2/3", 0.25], ["Cr", "2d", "2/3", "1/3", 0.25], ["Sn", "2b", 0, 0, 0], ["Cl", "12i", 0.02, 0.3729, 0.6371]], "relaxed_in": "r²SCAN+U (U = 1 eV on Cr)", "before_relaxation": {"source": "a calculated one from the Alexandria database", "space_group": "P-31c", "cell": {"a": 6.425, "c": 12.104}, "sites": [["Li", "2c", "1/3", "2/3", 0.25], ["Cr", "2d", "2/3", "1/3", 0.25], ["Sn", "2b", 0, 0, 0], ["Cl", "12i", 0.0224, 0.3748, 0.6375]]}}, "values": {"formation_energy_eV_per_atom": -1.43, "energy_above_hull_meV_per_atom": 35, "band_gap_eV": 1.57, "gap_is_direct": false, "least_direct_gap_eV": 1.59, "density_g_per_cm3": 3.06, "volume_Å3_per_atom": 23.56, "magnetic_order": "antiferromagnetic", "kind_of_order_is_decided_in_this_method": true, "net_moment_μB_per_formula_unit": 0.0, "formation_energy_with_spin_orbit_eV_per_atom": -1.426, "band_gap_with_spin_orbit_eV": 1.56, "dimensions_of_bonding": 3, "is_polar": false, "nearest_neighbours_Å": {"Cr–Cl": 2.37, "Li–Cl": 2.53, "Sn–Cl": 2.85}, "neighbours": {"Li": "6 Cl at 2.53 Å [LiCl₆ octahedron, angles 79 to 94°]", "Cr": "6 Cl at 2.37 Å [CrCl₆ octahedron, angles 86 to 94°]", "Sn": "6 Cl at 2.85 Å [SnCl₆ octahedron]", "Cl": "1 Cr at 2.37 Å, 1 Li at 2.53 Å and 1 Sn at 2.85 Å"}, "shortest_distances_of_other_pairs_Å": {"Li–Cr": 3.68}, "lowest_mixture_of_other_formulas": [{"formula": "CrCl3", "space_group": "R-3", "share_of_atoms": 0.356, "formation_energy_eV_per_atom": -1.42, "structure_is_from": "the Materials Project"}, {"formula": "SnCl2", "space_group": "Pnma", "share_of_atoms": 0.333, "formation_energy_eV_per_atom": -1.127, "structure_is_from": "the Materials Project"}, {"formula": "Li5CrCl8", "space_group": "Cmmm", "share_of_atoms": 0.311, "formation_energy_eV_per_atom": -1.88, "structure_is_from": "the Materials Project"}], "energy_above_that_mixture_meV_per_atom": 35}, "notes_on_the_results": {"notes": ["Occupations of the d shells' natural orbitals, out of 1 for each spin, with U = 1 eV on Cr: Cr, majority 0.98 × 3, 0.38 × 2 and minority 0.25 × 2, 0.08 × 3."]}, "run_times": {"relaxation_and_ground_state": ["The learned potential PET-OMat, first guess at the structure, which DFT may not use (18 atoms): 8 s on 4 vCPUs (AMD EPYC).", "r²SCAN+U single point, 4 runs (18 atoms, 32 k-points): from 13 s (light settings) to 28 s (spin-polarised) on 4 vCPUs (Intel Xeon), summing to 84 s.", "r²SCAN+U single point, 6 runs (spin-polarised): from 12 s (18 atoms, 108 k-points) to 42 s (36 atoms, 54 k-points) on 16 vCPUs (Intel Xeon), summing to 2.0 min.", "r²SCAN+U relaxation (18 atoms, 32 k-points, spin-polarised, 5 steps): 26 s on 16 vCPUs (Intel Xeon).", "r²SCAN+U single point with band energies, 4 runs (36 atoms, spin-polarised): from 46 s (12 k-points, bands at 12 k-points) to 99 s (54 k-points, bands at 20 k-points) on 16 vCPUs (Intel Xeon), summing to 4.7 min.", "r²SCAN+U+SOC single point with band energies (36 atoms, 12 k-points, bands at 12 k-points): 94 s on 16 vCPUs (Intel Xeon).", "Together these used 2.4 vCPU-hours."]}}